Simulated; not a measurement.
{"formula": "ZrPd7Sb2", "space_group": "I4/mmm", "property": "orbital make-up of the electronic states", "method": {"name": "r²SCAN, with Löwdin's projections of the states", "program": "our DFT code", "known_error": "In our tests on 61 crystals, our DFT code and VASP agreed within 0.05 eV on a centre and 1 point on a share nine times in ten, but another choice of orbitals often changes a share by 10 to 60% of itself, and typically moves a centre by 0.1 eV, or by 0.3 for an early metal's d and 0.7 for a metal's p."}, "notes": ["Our DFT code projects the states on free atoms' orbitals, made orthogonal by Löwdin's method, and our own script averages over energy, so counts and shares are approximate.", "A shell's centre is the mean energy of the middle 80% of its filled states, over all its element's atoms, and its marks are the means around their 10% and 90% points. Its count includes its share of the bonds, so a formally empty shell has one too.", "Energies are from the Fermi level, and states are counted down to −12 eV, or −17 for Zr 4d, Sb 5s and Sb 5p. A shell may have gaps between its marks, so its centre is a mean and needn't be a level. Weight in a distant band can pull a mark far out, and the centre too.", "Densities of states are of both spins, and are converged to about 5%, except beside narrow peaks and in dips. Those at the Fermi level are averaged over about 0.1 eV, so beside a steep edge they take in its tail.", "The rest of the states lies in shells that aren't named, such as most elements' outer s, or in no orbital, as between the atoms. Most metals' empty p shells aren't projected on, so their neighbours' counts and shares take in part of that weight.", "These states are calculated without spin–orbit coupling, which would split Sb 5p."], "structure": {"cell": {"a": 4.02, "c": 22.257}, "sites": [["Zr", "2a", 0, 0, 0], ["Pd", "2b", 0, 0, 0.5], ["Pd", "4d", 0, 0.5, 0.25], ["Pd", "8g", 0, 0.5, 0.0888], ["Sb", "4e", 0, 0, 0.3309]], "relaxed_in": "r²SCAN", "starting_structure": "a calculated one from the Alexandria database"}, "values": {"filled_shells": {"Zr 4d": {"electrons_per_atom": 2.8, "centre_eV": -3.52, "lower_mark_eV": -5.6, "upper_mark_eV": -0.8}, "Pd 4d": {"electrons_per_atom": 9.3, "centre_eV": -3.58, "lower_mark_eV": -5.4, "upper_mark_eV": -2.0}, "Sb 5s": {"electrons_per_atom": 1.6, "centre_eV": -10.33, "lower_mark_eV": -11.4, "upper_mark_eV": -3.3}, "Sb 5p": {"electrons_per_atom": 3.3, "centre_eV": -4.26, "lower_mark_eV": -6.1, "upper_mark_eV": -0.9}}, "states_at_the_fermi_level_per_eV_per_atom": 0.32, "mean_states_per_eV_per_atom_in_ranges_from_the_fermi_level": {"−1.5 to 0 eV": 0.37, "−0.3 to 0 eV": 0.22, "0 to 0.3 eV": 0.38, "0 to 1.5 eV": 0.59}, "shares_at_the_fermi_level_percent": {"Pd 4d": 44, "Sb 5p": 34, "Zr 4d": 6, "Sb 5s": 2, "the rest": 14}, "states_at_the_fermi_level_per_eV_per_atom_of_its_element": {"Zr 4d": 0.19, "Pd 4d": 0.2, "Sb 5s": 0.03, "Sb 5p": 0.54}}, "ground_state": {"method": "r²SCAN", "program": "our DFT code", "energy_above_hull_meV_per_atom": 32, "magnetic_order": "none"}, "notes_on_the_results": {"notes": ["Within 1.5 eV of the Fermi level the density of states, per eV and atom and averaged over about 0.1 eV, is highest (0.79) at +1.25 eV. Within 1.5 eV of the Fermi level it is lowest (0.18) at −0.25 eV."]}, "run_times": {"this_property": ["Our DFT code, r²SCAN single point with density of states (10 atoms, 9×9×9 k-mesh, 17×17×17 k-mesh for the density of states): 35 s on 16 vCPUs (AMD EPYC)."]}}